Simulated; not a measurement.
{"formula": "Ca3La2Ge4", "space_group": "P2_1/c", "property": "relaxed structure and formation energy", "method": {"name": "r²SCAN", "program": "dft", "known_error": "On alloys and other crystals with few anions or none in our tests, it missed measured formation enthalpies by 0.05 eV per atom and volumes by 1.5% on average. Its competing phases and elements may have used any of our builds. Put on one zero, their energies agreed within 0.13 meV per atom in nine of ten, but about one magnetic run in fifty ended in another state."}, "notes": ["A learned potential took the relaxation's first steps, and DFT finished it. No distortion of lower symmetry was looked for, except any that an order of spins or orbitals brings, so the crystal may be unstable against one.", "The hull is built from a list of measured and predicted phases of these elements, in the same method. Most of those were relaxed by a learned potential and then loosely by DFT, which in a few left the potential's cell as it was.", "A label such as Ca1 counts that element's sites, in the structure's order.", "The formation energy is relative to fcc Ca, double hcp La and diamond Ge.", "Our list of phases has no other structure of this formula, so none was compared."], "caution": "Some of these results are doubtful; see the notes after them.", "values": {"formation_energy_eV_per_atom": -0.897, "energy_above_hull_meV_per_atom": 0, "cohesive_energy_eV_per_atom": 4.19, "band_gap_eV": 0.3, "gap_is_direct": false, "least_direct_gap_eV": 0.44, "density_g_per_cm3": 4.77, "volume_Å3_per_atom": 26.65, "magnetic_order": "none", "dimensions_of_bonding": 3, "is_polar": false, "nearest_neighbours_Å": {"Ge–Ge": 2.58, "Ca–Ge": 3.0, "La–Ge": 3.16}, "neighbours": {"Ca1": "6 Ge (2 at 3.07, 2 at 3.24 and 2 at 3.29 Å), 4 Ca (2 at 3.49 and 2 at 3.54 Å) and 4 La (2 at 3.68 and 2 at 3.75 Å)", "Ca2": "6 Ge at 3.00 to 3.10 Å and 2 Ca at 3.49 and 3.54 Å", "La": "7 Ge at 3.16 to 3.85 Å, 6 Ca at 3.68 to 4.14 Å and 2 La at 3.96 Å", "Ge1": "1 Ge at 2.58 Å, 5 Ca at 3.07 to 3.24 Å and 3 La (1 at 3.20, 1 at 3.21 and 1 at 3.45 Å)", "Ge2": "1 Ge at 2.62 Å, 4 Ca at 3.00 to 3.29 Å and 4 La (3 at 3.16 to 3.28 and 1 at 3.85 Å)"}, "lowest_mixture_of_other_formulas": [{"formula": "CaLa4Ge4", "space_group": "Pnma", "share_of_atoms": 0.5, "formation_energy_eV_per_atom": -0.942, "structure_is_by_analogy": true}, {"formula": "CaGe", "space_group": "Cmcm", "share_of_atoms": 0.333, "formation_energy_eV_per_atom": -0.757, "structure_is_from": "the Materials Project"}, {"formula": "Ca2Ge", "space_group": "Pnma", "share_of_atoms": 0.167, "formation_energy_eV_per_atom": -0.723, "structure_is_from": "the Materials Project"}], "energy_above_that_mixture_meV_per_atom": -53}, "structure": {"cell": {"a": 8.068, "b": 8.073, "c": 7.651, "beta": 105.7}, "sites": [["Ca", "2a", 0, 0, 0], ["Ca", "4e", 0.2564, 0.1778, 0.7484], ["La", "4e", 0.3001, 0.6876, 0.9137], ["Ge", "4e", 0.0096, 0.6144, 0.1198], ["Ge", "4e", 0.422, 0.0276, 0.1265]], "relaxed_in": "r²SCAN", "before_relaxation": {"source": "a calculated one from the Alexandria database", "space_group": "P2_1/c", "cell": {"a": 8.097, "b": 8.094, "c": 7.663, "beta": 105.82}, "sites": [["Ca", "2a", 0, 0, 0], ["Ca", "4e", 0.2569, 0.1778, 0.7486], ["La", "4e", 0.3011, 0.6871, 0.915], ["Ge", "4e", 0.0113, 0.6156, 0.121], ["Ge", "4e", 0.4226, 0.0276, 0.1287]]}}, "notes_on_the_results": {"notes": ["With a gap as narrow as this crystal's, r²SCAN can put the wrong valley lowest, as it does in Ge.", "The relaxed crystal is itself among the listed phases, one from Alexandria.", "No moments survive from a start with parallel spins.", "The band gap is indirect, from a point near k = (0.11, 0, 0.14) to a point near k = (0.5, 0.38, 0). The least direct gap lies at a point near k = (0.43, 0.34, 0.12). Here k is in the reciprocal axes of the conventional cell.", "In r²SCAN, a gap as narrow as this crystal's is often half the real one, or less."]}, "run_times": {"relaxation_and_ground_state": ["The learned potential PET-MAD, first guess at the structure, which DFT may not use (18 atoms): 11 s on 4 vCPUs (Intel Xeon).", "r²SCAN single point (18 atoms, 3×3×3 k-mesh, spin-polarised): 32 s on 4 vCPUs (AMD EPYC).", "r²SCAN single point, 2 runs (18 atoms): 14 s (90 k-points) and 16 s (96 k-points) on 16 vCPUs (AMD EPYC).", "r²SCAN relaxation (18 atoms, 36 k-points, 5 steps): 20 s on 16 vCPUs (AMD EPYC).", "r²SCAN single point with band energies, 4 runs (18 atoms, 48 k-points): from 12 s (bands at 15 k-points) to 31 s (bands at 125 k-points) on 16 vCPUs (AMD EPYC), summing to 71 s.", "Together these used 35 vCPU-minutes."]}}